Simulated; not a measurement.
{"defect": "a vacancy of O", "place": "3.9 Å from the electrode's outer plane at interface 1, in the amorphous SiO₂", "stack": "amorphous SiO₂ between W(110) electrodes with 1.8 more O per nm²", "series": ["A vacancy of O, in a stack of amorphous SiO₂ between W(110) electrodes with 1.8 more O per nm², by its depth"], "model": "The clean cell has 210 atoms and an area of 114 Å², with sides of 10.4 and 11.0 Å. It repeats the electrode and the oxide with no vacuum, so it's a shorted capacitor with two interfaces, whose outer planes of metal are 19.6 Å apart. The electrode is 5 atomic planes of bcc W(110). It has r²SCAN's lattice. The oxide has 2 O atoms beyond its formula for each interface. The learned potential PET-MAD melted the oxide and cooled it over 19 ps to its bulk's density, with springs that kept the electrode whole, the silica fully bonded and the layers from mixing. r²SCAN took the lowest of 2 such stacks, tried 28 local disturbances on it (none of the last round lowered it by over 0.06 eV), and relaxed its atoms and period. It is one model, and a real interface has many structures. A barrier comes from a straight line through the oxide's inner potentials, extended towards the metal, though in a glass they can bend. ", "method": "Plane-wave PAW DFT, with waves that fade out about a cutoff of 510 eV and end at 561, a shifted 2×2×1 k-mesh and 0.2 eV of Gaussian smearing, extrapolated to none. The meta-GGA r²SCAN and the screened hybrid HSE06 each relaxed all the atoms, and the meta-GGA LAK is a single point on r²SCAN's structures. Each functional's last run had a search for lower electronic states, and a free spin unless a note says otherwise. A hybrid gives the oxide the widest gap of these, and is the least suited to the metal. The learned potential PET-MAD relaxed 15 starts at this site. r²SCAN relaxed 4 of the resulting forms and the unrelaxed site, and then the lowest with its ions moved as for a higher and a lower charge. HSE06 began from r²SCAN's lowest, from any near rival of another charge, from the unrelaxed site, and with those moves if a level lay near the Fermi level. Before r²SCAN's lowest form was chosen, another learned potential relaxed 64 distortions of the best so far, and r²SCAN relaxed 1 of the new forms that it gave. The lattice is the clean stack's. Every formation energy includes r²SCAN's step to a 4×4×1 mesh, which is +0.01 eV. The oxide's band edges are its bulk's in the same functional, lined up by the potential at its inner atoms. A glass's lie in the tails of its bands. The cell is neutral, so any charge on the defect comes from the electrodes, whose Fermi level sets it. Every value is for this cell's 8.8 × 10¹³ defects per cm², with no correction to a lone defect. Inside the oxide that density favours smaller charges, lowers a positive defect's levels and raises a negative one's. No value has vibrations or temperature.", "known_errors": "Against 10 measured barriers for electrons, in stacks with stoichiometric interfaces, HSE06 was 1.34 eV off on average (42% of their size), mostly too low. That failed our check, as it did no better between like cases than predicting no change. Against 8 measured barriers for electrons, in stacks with oxidised interfaces, HSE06 was 0.80 eV off on average (25% of their size), mostly too low. That failed our check, as it did no better between like cases than predicting no change. A defect's shift of the barrier had the measured sign in 9 of 9 cases in HSE06, as a median over sites, though 7 of those medians were under 0.1 eV. No formation energy or size of a shift was checked. Where this model's barriers differ from a real gate's, a defect inside the oxide can take another charge there, and its energy differs by about its charge times that. In r²SCAN, doubling the cell's area (at one k-point) lowered the formation energies of charged defects inside the oxide by 0.07 to 0.21 eV in HfO₂ (four cases, averaging 3.5% of their mean size) and by 0.4 to 0.5 eV in SiO₂ (three, 23%). It moved two in amorphous Al₂O₃ by −0.1 and +0.7 eV, the second of which had rebuilt the small cell's glass, and two at an interface by up to 0.06 eV. A harder search, from other random starts, agreed within 0.02 eV in 22 of 23 sampled cases, and lowered one O vacancy in a glass by 1.4 eV (23%). Both used only PET-MAD. Further starts from another learned potential lowered 5 of 50 cases by over 0.1 eV, by a median of 0.4 eV (19%) and up to 4.8, and the method says whether this case had those. No search annealed, so a lower form can still be missed, above all in a glass.", "conventions": "A formation energy exchanges atoms with O₂ molecules. Edges and peaks count from the Fermi level, and the near atoms' places from the defect, with z rising through the oxide from interface 1 to 2. The barrier runs from the Fermi level to the oxide's conduction edge, and HSE06's is for its own relaxed stack. The bands' shift fades towards a far electrode because the two are shorted. The barrier's shift follows that of the bands back to the nearer interface, and a positive one raises the electrode's effective work function. A peak is one in the density of Kohn–Sham states on the oxide's atoms near the defect, between −5 and +2.8 eV, and isn't a charge transition level. An orbital of both spins that lay wholly on those atoms would count as two states. The energy of moving this site's O atom elsewhere is the vacancy's formation energy plus that of the O in its new place, in a separate cell with r²SCAN's structure, so the two don't interact. A negative scavenging energy means that the electrode's interior would take it. An O that is added at the interface often takes another's site and pushes that one along it or into the oxide, so its energy depends on this model's structure.", "the_site_in_the_clean_stack_in_r²SCAN": [{"atom": "O166", "bonds_angstrom": ["Si 1.59", "Si 1.60"], "bader_charge": -1.7}], "formation_energy_eV": {"HSE06": 4.8, "LAK": 4.77, "r²SCAN": 4.93}, "scavenging_energies_eV": {"between the electrode's inner atoms": {"HSE06": 5.66, "LAK": 5.48, "r²SCAN": 5.34}}, "moving_its_O_to_the_nearer_interface_eV": {"HSE06": 0.78, "LAK": 0.65, "r²SCAN": 0.69}, "electron_barrier_of_the_clean_interface_eV": {"HSE06": 2.77, "LAK": 2.27, "r²SCAN": 2.51}, "shift_of_that_barrier_eV": {"HSE06": -0.06, "LAK": -0.07, "r²SCAN": -0.07}, "agreement_of_the_functionals": {"formation_energy": "the same sign in all, with a spread of 0.16 eV, or 3% of its mean size", "shift_of_the_barrier": "the same sign in all, with a spread of 0.01 eV, or 15% of its mean size"}, "relaxed_structure": {"HSE06": {"bonds_angstrom": {"Si200": {"O201": 1.62, "O90": 1.63, "O203": 1.63, "Si157": 2.38}, "Si157": {"O138": 1.63, "O155": 1.64, "O122": 1.66, "Si200": 2.38}}, "distances_across_the_vacancy_angstrom": {"Si200–Si157": {"now": 2.38, "clean": 3.11}}, "new_bonds_between_host_atoms_angstrom": {"Si157–Si200": 2.38}, "largest_move_of_a_host_atom_angstrom": {"within 5 Å": 0.5, "beyond": 0.18}, "near_atoms_angstrom": {"Si200": [0.55, 0.99, 0.33], "Si157": [0.1, -1.15, -0.61], "O90": [-0.33, 2.19, -0.32], "O155": [-1.29, -1.17, -1.47], "O203": [0.38, 1.14, 1.94], "O122": [0.11, -2.28, 0.6], "O201": [2.09, 1.28, -0.08], "O138": [1.27, -1.48, -1.7], "Si187": [0.52, -2.06, 2.16], "O99": [1.86, -1.16, 2.17], "O89": [-0.6, -1.14, 2.87], "Si149": [-0.35, 0.42, 3.19], "Si143": [-2.93, -1.18, -1.89], "O204": [-3.65, -0.08, -0.84], "Si107": [-0.37, 3.64, -0.99], "Si101": [3.66, 1.02, -0.01], "O144": [-1.81, 1.04, 3.32]}}, "r²SCAN": {"bonds_angstrom": {"Si200": {"O201": 1.62, "O90": 1.63, "O203": 1.63, "Si157": 2.38}, "Si157": {"O138": 1.63, "O155": 1.65, "O122": 1.66, "Si200": 2.38}}, "distances_across_the_vacancy_angstrom": {"Si200–Si157": {"now": 2.38, "clean": 3.11}}, "new_bonds_between_host_atoms_angstrom": {"Si157–Si200": 2.38}, "largest_move_of_a_host_atom_angstrom": {"within 5 Å": 0.53, "beyond": 0.3}}}, "electrons": {"HSE06": {"oxide_edges_nearest_the_defect_in_the_clean_stack_eV": {"valence": -4.69, "conduction": 2.78}, "those_edges_as_the_layer_of_defects_shifts_them_eV": {"valence": -4.71, "conduction": 2.76}, "peaks_that_it_adds_in_that_gap": [{"eV": -3.86, "state": "filled", "states_on_the_near_atoms": 1.7, "mostly_on": ["Si200", "Si157", "O122", "O201"]}], "bader_electrons_gained_by_the_electrode": 0.0, "bader_charges": {"Si200": 2.49, "Si157": 2.54}, "their_changes_from_the_clean_stack": {"Si200": -0.86, "Si157": -0.79}, "spin_on_the_near_atoms_muB": 0.0, "shift_of_the_oxide's_bands_eV_by_distance_from_that_interface": {"4 Å": -0.02, "8 Å": -0.03, "11 Å": -0.02, "13 Å": -0.01, "16 Å": 0.0}}, "LAK": {"oxide_edges_nearest_the_defect_in_the_clean_stack_eV": {"valence": -3.94, "conduction": 2.28}, "those_edges_as_the_layer_of_defects_shifts_them_eV": {"valence": -3.97, "conduction": 2.25}, "peaks_that_it_adds_in_that_gap": [{"eV": -3.39, "state": "filled", "states_on_the_near_atoms": 1.6, "mostly_on": ["Si200", "Si157", "O122", "O201"]}], "bader_electrons_gained_by_the_electrode": 0.0, "bader_charges": {"Si200": 2.49, "Si157": 2.59}, "their_changes_from_the_clean_stack": {"Si200": -0.91, "Si157": -0.79}, "spin_on_the_near_atoms_muB": 0.0, "shift_of_the_oxide's_bands_eV_by_distance_from_that_interface": {"4 Å": -0.02, "8 Å": -0.04, "11 Å": -0.02, "13 Å": -0.01, "16 Å": 0.0}}, "r²SCAN": {"oxide_edges_nearest_the_defect_in_the_clean_stack_eV": {"valence": -3.85, "conduction": 2.52}, "those_edges_as_the_layer_of_defects_shifts_them_eV": {"valence": -3.87, "conduction": 2.49}, "peaks_that_it_adds_in_that_gap": [{"eV": -3.25, "state": "filled", "states_on_the_near_atoms": 1.6, "mostly_on": ["Si200", "Si157", "O122", "O201"]}], "bader_electrons_gained_by_the_electrode": 0.0, "bader_charges": {"Si200": 2.48, "Si157": 2.56}, "their_changes_from_the_clean_stack": {"Si200": -0.89, "Si157": -0.79}, "spin_on_the_near_atoms_muB": 0.0, "shift_of_the_oxide's_bands_eV_by_distance_from_that_interface": {"4 Å": -0.02, "8 Å": -0.03, "11 Å": -0.02, "13 Å": -0.01, "16 Å": 0.0}}}, "run_times": ["search of the defect's forms with the learned potential PET-MAD, 3 runs (209 to 211 atoms): 185 to 231 s each on 16 vCPUs (Intel Xeon).", "relaxation with r²SCAN, 18 runs (210 to 211 atoms): 64 to 659 s each on 16 vCPUs (AMD EPYC, Intel Xeon).", "single point with r²SCAN, 8 runs (209 to 211 atoms): 150 to 1,025 s each on 32 vCPUs (AMD EPYC, Intel Xeon).", "relaxation with r²SCAN, 8 runs (209 atoms): 239 to 451 s each on 32 vCPUs (AMD EPYC, Intel Xeon).", "relaxations with a learned potential, and not DFT, 3 runs (209 to 211 atoms): 10 to 12 s each on one shared H100.", "single point with HSE06, 5 runs (209 to 211 atoms): 118 to 160 s each on one H200.", "relaxation with HSE06, 3 runs (209 to 210 atoms): 37 to 57 s each on one H200.", "single point with LAK, 4 runs (209 to 211 atoms): 445 to 734 s each on 32 vCPUs (AMD EPYC).", "survey of an interstitial's places with the learned potential PET-MAD, 2 runs (211 atoms): 94 to 129 s each on 16 vCPUs (Intel Xeon).", "single point with PBEsol, 3 runs (210 to 211 atoms): 182 to 289 s each on 32 vCPUs (AMD EPYC)."]}